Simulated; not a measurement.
{"material": "amorphous SiO₂/largely crystalline HfO₂ with an oxide layer of 75% Ta and 25% Ba", "family": "dipole layers between amorphous silica and largely crystalline hafnia", "design": {"dopant": "Ta", "codopant": "Ba", "share": 25}, "added_cations_1e14_per_cm2": {"Ba": 1.81, "Ta": 5.44}, "method": "Learned potentials made this structure. NEP89 quenched the two films, and PET-MAD relaxed them, and then, with every mass set to 25 u, melted the middle of the stack at 5000 K, held it at 3200 K for 4.5 ps, cooled it to 1400 K in 9 ps and then to 100 K, and relaxed it. r²SCAN at 500 eV (PAW, Γ point, dipole correction) then relaxed it for up to 12 steps, towards 0.12 eV/Å. Atoms tagged 0 stayed where the potentials put them, and those tagged 2 moved as one body. The undoped stacks' and crystalline oxides' values were calculated beforehand in the DFT code, with the same PAW files. A threshold shift is the vacuum step of a blank, which is the same stack with a layer of HfO₂, less this stack's.", "check_against_measurements": "This method missed its check: for six elements, differences between mean shifts were 0.32 V off, where 0.25 was allowed and predicting no change gives 0.44. That supports a large change's direction, and not its size. The other quantities are unchecked. No measured shift was compared for Ba.", "limits": "There is no silicon channel, gate metal or fixed charge, and the layer was put at the interface by hand. The potentials have no explicit long-range electrostatics. PET-MAD's energies favour large dipoles more than r²SCAN's do, so it probably exaggerates differences between layers. The slab's free faces can set its gap. The melt's height is fixed by an assumed volume for each oxide, which the added thickness mostly repeats.", "note": "This is one small glass. Its step scatters from glass to glass by 0.6 to 1.2 V, depending on the layer, so only the mean of many is a prediction. A state's shares are as the DFT code divides it among the atoms, and another division would give other shares.", "zero_of_the_shifts": "The blank only adds HfO₂ to HfO₂, which should shift nothing, yet its vacuum step lies 0.26 ± 0.05 V from that of the stack with no layer, for an unknown cause. So the zero of these shifts is unsure by about that much, and those from the blank were mostly more negative than the measured ones.", "threshold_shift_of_all_cells_V": {"mean": -0.51, "standard_error": 0.082, "cells": 127, "mean_from_the_stack_with_no_layer": -0.246}, "r2SCAN": {"vacuum_step_hafnia_less_silica_eV": 0.547, "slab_gap_eV": 3.519, "highest_filled_state_shares": {"O": 0.96, "Si": 0.0, "Hf": 0.03, "Ta": 0.01, "Ba": 0.01}, "lowest_empty_state_shares": {"O": 0.72, "Si": 0.27, "Hf": 0.0, "Ta": 0.01, "Ba": 0.01}, "threshold_shift_V": -1.601, "largest_force_left_eV_per_angstrom": 0.105, "dopants": {"Ba": {"effective_coordination_number": 5.15, "oxygen_bond_angstrom": 2.695, "share_of_its_oxygens_on_Si": 0.09, "share_of_its_oxygens_on_Hf": 0.64}, "Ta": {"effective_coordination_number": 4.57, "oxygen_bond_angstrom": 1.9, "share_of_its_oxygens_on_Si": 0.0, "share_of_its_oxygens_on_Hf": 0.67}}, "Si_O_Si_bridges": 48, "oxygens_on_one_Si": 0, "O_O_bonds": 0}, "structure_from_the_learned_potentials": {"cell_angstrom": [10.5, 10.5, 30.0], "elements": "O Si O O O Si Si Si Si O O Si O O Si O O Si O O O Si O O O O O Si Si Si O O O O O Si O Si O Si O O O Si Si O O O Si Si O O Si O Si O O O O O O Si O O Si O O O O O O Si Hf O O Hf O Hf O Hf O O Hf O Hf O O O O O Hf Hf Hf O O Hf O O O Hf O Hf O Hf O O O O Hf Hf Hf Hf O Hf O O O Hf O O O O O Hf O Hf O O O O Hf O O O O Hf O O O O O Hf O O O O O O O Ta O O O O Ba Ta O Ta Ta O Ba Ta O O Ta O O O O", "tags": "0001011010000111101011011110001101000101110000011001111010000110010101112222112111222211111122212211222211112211122221122121221111122111212222111111111111111111111111111", "positions_angstrom": [[9.705, 2.914, 5.36], [5.353, 4.503, 6.771], [2.316, 9.972, 5.885], [6.178, 3.702, 10.674], [0.91, 6.389, 7.701], [9.233, 6.236, 11.905], [5.295, 10.427, 11.759], [0.956, 6.766, 6.102], [1.616, 7.048, 11.691], [6.154, 0.969, 7.967], [7.594, 1.298, 5.798], [10.492, 2.656, 8.511], [0.578, 3.699, 7.415], [7.683, 8.612, 10.365], [4.99, 2.649, 10.978], [1.513, 7.249, 10.093], [2.226, 10.074, 10.259], [9.18, 1.547, 6.137], [5.309, 10.073, 10.168], [6.654, 5.392, 6.392], [9.199, 4.612, 12.147], [2.335, 9.883, 11.872], [1.204, 1.643, 8.889], [1.04, 0.132, 12.506], [8.125, 7.273, 12.574], [5.656, 1.512, 11.93], [9.64, 1.937, 12.118], [7.882, 5.614, 7.397], [3.874, 9.891, 6.422], [2.011, 6.292, 8.887], [0.18, 6.79, 12.345], [6.406, 6.279, 10.039], [5.508, 2.968, 6.254], [1.207, 2.309, 15.744], [10.183, 0.298, 5.787], [0.75, 9.684, 6.35], [4.953, 0.424, 5.719], [7.751, 7.16, 9.663], [9.308, 1.839, 7.736], [2.437, 4.362, 11.144], [10.181, 0.054, 10.265], [3.749, 3.518, 11.577], [0.666, 5.363, 5.278], [6.073, 1.426, 6.401], [3.725, 6.947, 6.584], [9.153, 5.271, 6.553], [5.13, 4.514, 8.392], [2.268, 4.817, 9.585], [10.052, 3.378, 11.468], [10.303, 4.247, 6.094], [4.221, 5.457, 6.127], [9.88, 3.319, 9.857], [1.003, 0.084, 9.305], [8.932, 9.848, 12.414], [6.319, 4.749, 9.471], [3.804, 10.355, 7.986], [1.144, 3.6, 11.706], [2.442, 7.147, 5.648], [4.506, 8.368, 6.347], [0.769, 9.697, 7.984], [0.193, 8.203, 5.885], [7.776, 8.788, 11.992], [6.34, 9.405, 12.482], [7.91, 7.113, 8.048], [4.909, 0.551, 8.936], [2.309, 8.33, 12.348], [7.689, 4.542, 8.618], [4.39, 1.92, 9.657], [3.37, 6.848, 8.18], [3.793, 10.352, 12.373], [9.054, 6.423, 10.303], [10.055, 0.379, 11.853], [0.913, 6.561, 24.283], [0.905, 2.558, 22.715], [0.913, 5.084, 22.899], [4.411, 1.307, 24.295], [1.91, 8.404, 18.903], [3.625, 8.152, 17.461], [2.663, 5.41, 24.715], [0.862, 2.148, 20.669], [6.228, 6.377, 20.616], [9.712, 3.655, 21.045], [6.161, 3.97, 23.189], [6.163, 0.158, 24.722], [0.91, 1.304, 24.295], [7.909, 10.337, 22.901], [6.124, 1.164, 20.916], [2.684, 3.668, 21.078], [2.561, 9.019, 21.114], [3.001, 10.058, 17.418], [6.075, 4.864, 19.125], [4.419, 2.297, 20.639], [7.912, 6.56, 24.286], [4.408, 7.807, 22.708], [0.911, 10.339, 22.894], [9.397, 10.372, 19.131], [2.66, 2.6, 24.669], [7.906, 2.56, 22.709], [9.774, 8.898, 20.891], [7.839, 2.391, 20.565], [6.164, 7.85, 24.663], [7.91, 1.308, 24.293], [4.412, 10.335, 22.906], [2.661, 3.968, 23.193], [0.989, 3.414, 19.142], [4.379, 0.894, 19.052], [2.703, 1.141, 20.858], [7.644, 0.998, 18.991], [6.161, 9.222, 23.191], [9.66, 9.224, 23.179], [6.108, 10.176, 19.418], [2.659, 4.886, 19.358], [1.698, 4.976, 14.683], [4.412, 6.554, 24.29], [2.655, 7.853, 24.66], [9.654, 2.604, 24.671], [7.907, 7.81, 22.7], [0.98, 7.543, 20.475], [4.355, 8.887, 19.362], [9.662, 5.415, 24.713], [4.41, 5.084, 22.9], [5.805, 9.06, 17.44], [9.662, 7.855, 24.65], [4.436, 7.397, 20.675], [4.408, 2.556, 22.71], [2.66, 9.221, 23.185], [10.424, 7.13, 15.414], [4.375, 3.631, 19.089], [6.168, 3.947, 17.198], [6.156, 8.933, 21.09], [7.92, 7.616, 20.592], [9.662, 0.16, 24.711], [6.162, 5.408, 24.714], [9.426, 6.374, 20.292], [2.287, 7.192, 16.399], [9.876, 4.723, 19.123], [2.657, 0.158, 24.714], [0.948, 0.44, 19.307], [7.911, 5.087, 22.898], [0.914, 7.809, 22.697], [6.158, 2.601, 24.664], [9.659, 3.972, 23.194], [6.119, 3.719, 20.986], [7.937, 8.583, 15.708], [4.26, 6.277, 18.846], [10.065, 4.871, 17.107], [7.184, 5.938, 15.383], [9.523, 1.181, 20.722], [8.602, 2.911, 15.335], [2.7, 10.19, 19.424], [1.0, 6.031, 19.056], [4.907, 7.205, 16.033], [7.938, 3.927, 19.166], [2.684, 6.376, 20.907], [4.108, 5.665, 14.207], [1.186, 5.614, 16.278], [9.723, 1.224, 17.54], [10.036, 1.701, 15.835], [6.639, 7.527, 16.671], [10.133, 10.441, 15.034], [3.598, 2.308, 16.769], [9.781, 8.751, 15.901], [5.712, 3.62, 14.519], [7.836, 8.986, 19.152], [7.076, 4.094, 15.608], [2.619, 5.786, 11.948], [7.083, 6.477, 18.138], [2.522, 4.635, 17.279], [10.044, 8.961, 17.674]]}, "structure_after_r2SCAN": {"cell_angstrom": [10.5, 10.5, 30.0], "elements": "O Si O O O Si Si Si Si O O Si O O Si O O Si O O O Si O O O O O Si Si Si O O O O O Si O Si O Si O O O Si Si O O O Si Si O O Si O Si O O O O O O Si O O Si O O O O O O Si Hf O O Hf O Hf O Hf O O Hf O Hf O O O O O Hf Hf Hf O O Hf O O O Hf O Hf O Hf O O O O Hf Hf Hf Hf O Hf O O O Hf O O O O O Hf O Hf O O O O Hf O O O O Hf O O O O O Hf O O O O O O O Ta O O O O Ba Ta O Ta Ta O Ba Ta O O Ta O O O O", "tags": "0001011010000111101011011110001101000101110000011001111010000110010101112222112111222211111122212211222211112211122221122121221111122111212222111111111111111111111111111", "positions_angstrom": [[9.705, 2.914, 5.36], [5.353, 4.503, 6.771], [2.316, 9.972, 5.885], [6.148, 3.705, 10.674], [0.91, 6.389, 7.701], [9.21, 6.239, 11.899], [5.276, 10.432, 11.764], [0.956, 6.766, 6.102], [1.605, 7.04, 11.702], [6.154, 0.969, 7.967], [7.594, 1.298, 5.798], [10.492, 2.656, 8.511], [0.578, 3.699, 7.415], [7.658, 8.626, 10.356], [4.958, 2.652, 10.974], [1.52, 7.247, 10.096], [2.217, 10.072, 10.257], [9.18, 1.547, 6.137], [5.294, 10.077, 10.17], [6.654, 5.392, 6.392], [9.136, 4.616, 12.109], [2.31, 9.89, 11.877], [1.204, 1.643, 8.889], [1.03, 0.174, 12.491], [8.11, 7.288, 12.551], [5.615, 1.518, 11.929], [9.606, 1.949, 12.089], [7.882, 5.614, 7.397], [3.874, 9.891, 6.422], [2.011, 6.292, 8.887], [0.166, 6.758, 12.33], [6.405, 6.279, 10.034], [5.508, 2.968, 6.254], [1.239, 2.434, 15.798], [10.183, 0.298, 5.787], [0.75, 9.684, 6.35], [4.953, 0.424, 5.719], [7.744, 7.174, 9.664], [9.308, 1.839, 7.736], [2.414, 4.38, 11.166], [10.168, 0.062, 10.261], [3.696, 3.486, 11.55], [0.666, 5.363, 5.278], [6.073, 1.426, 6.401], [3.725, 6.947, 6.584], [9.153, 5.271, 6.553], [5.13, 4.514, 8.392], [2.253, 4.822, 9.592], [10.016, 3.393, 11.461], [10.303, 4.247, 6.094], [4.221, 5.457, 6.127], [9.873, 3.33, 9.84], [0.992, 0.084, 9.314], [8.925, 9.854, 12.398], [6.317, 4.748, 9.476], [3.804, 10.355, 7.986], [1.098, 3.645, 11.712], [2.442, 7.147, 5.648], [4.506, 8.368, 6.347], [0.769, 9.697, 7.984], [0.193, 8.203, 5.885], [7.765, 8.801, 11.987], [6.334, 9.424, 12.477], [7.91, 7.113, 8.048], [4.909, 0.551, 8.936], [2.245, 8.345, 12.358], [7.689, 4.542, 8.618], [4.39, 1.923, 9.635], [3.37, 6.848, 8.18], [3.776, 10.333, 12.376], [9.051, 6.443, 10.293], [10.04, 0.396, 11.856], [0.98, 6.681, 24.375], [0.971, 2.679, 22.807], [0.979, 5.204, 22.991], [4.477, 1.427, 24.388], [1.971, 8.524, 18.984], [3.67, 8.267, 17.56], [2.729, 5.53, 24.807], [0.936, 2.285, 20.76], [6.295, 6.514, 20.668], [9.784, 3.787, 21.126], [6.227, 4.09, 23.281], [6.229, 0.279, 24.814], [0.976, 1.424, 24.387], [7.975, 10.458, 22.993], [6.177, 1.294, 21.011], [2.74, 3.795, 21.151], [2.616, 9.145, 21.194], [3.07, 10.177, 17.5], [6.141, 4.992, 19.203], [4.475, 2.441, 20.73], [7.978, 6.68, 24.378], [4.474, 7.928, 22.8], [0.977, 10.459, 22.986], [9.456, 10.523, 19.222], [2.726, 2.721, 24.762], [7.973, 2.68, 22.802], [9.852, 9.032, 20.977], [7.894, 2.519, 20.663], [6.23, 7.97, 24.755], [7.977, 1.429, 24.386], [4.478, 10.455, 22.998], [2.727, 4.089, 23.286], [1.05, 3.553, 19.225], [4.429, 1.035, 19.146], [2.768, 1.261, 20.96], [7.701, 1.142, 19.086], [6.227, 9.342, 23.283], [9.726, 9.345, 23.272], [6.171, 10.307, 19.524], [2.709, 5.018, 19.419], [1.562, 5.125, 14.759], [4.478, 6.675, 24.382], [2.721, 7.973, 24.752], [9.72, 2.725, 24.764], [7.973, 7.93, 22.793], [1.038, 7.668, 20.559], [4.413, 9.033, 19.465], [9.728, 5.535, 24.805], [4.477, 5.204, 22.992], [5.899, 9.185, 17.562], [9.728, 7.976, 24.742], [4.498, 7.531, 20.764], [4.474, 2.676, 22.802], [2.726, 9.341, 23.278], [10.48, 7.322, 15.509], [4.424, 3.782, 19.167], [6.227, 4.051, 17.279], [6.214, 9.05, 21.181], [7.99, 7.758, 20.7], [9.729, 0.281, 24.803], [6.228, 5.529, 24.806], [9.49, 6.51, 20.391], [2.376, 7.276, 16.447], [9.924, 4.854, 19.237], [2.723, 0.278, 24.806], [1.014, 0.59, 19.374], [7.977, 5.208, 22.99], [0.98, 7.93, 22.789], [6.224, 2.721, 24.756], [9.726, 4.092, 23.286], [6.168, 3.85, 21.066], [7.985, 8.719, 15.754], [4.301, 6.44, 18.894], [10.057, 4.982, 17.198], [7.176, 6.049, 15.442], [9.589, 1.32, 20.809], [8.59, 3.031, 15.336], [2.762, 10.329, 19.522], [1.041, 6.166, 19.102], [4.955, 7.413, 16.082], [7.989, 4.065, 19.268], [2.746, 6.498, 20.962], [3.981, 5.786, 14.471], [1.16, 5.751, 16.39], [9.742, 1.37, 17.599], [10.054, 1.872, 15.901], [6.694, 7.668, 16.736], [10.114, 10.627, 15.065], [3.64, 2.376, 16.854], [9.824, 8.939, 15.981], [5.649, 3.744, 14.616], [7.901, 9.134, 19.27], [7.064, 4.206, 15.658], [2.624, 5.794, 11.97], [7.143, 6.604, 18.187], [2.546, 4.752, 17.315], [10.071, 9.11, 17.754]]}, "run_times": ["melt and quench of 2 cells with the learned potential PET-MAD, 64 runs (169 atoms): 2,035 to 5,130 s each on 4 vCPUs (AMD EPYC, Intel Xeon).", "r²SCAN relaxation, 128 runs (169 atoms): 124 to 1,449 s each on 16 vCPUs (AMD EPYC, Intel Xeon).", "HSE06 single point, 4 runs (169 atoms): 440 to 736 s each on 16 vCPUs (AMD EPYC, Intel Xeon)."]}